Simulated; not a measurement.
{"formula": "C2H3Cd2N3O5S", "space_group": "C2/c", "property": "refractive index and optical absorption", "method": {"name": "r²SCAN+rVV10 by independent particles, moved to HSE06's gap, without excitons, local fields, phonons or spin–orbit coupling", "program": "dft", "known_error": "In our tests on 54 crystals with direct gaps over 1.2 eV, it missed the refractive index measured below the gap by 3% on average, while Abbe numbers were about a quarter too high, and absorption near the edge was often only half the measured."}, "notes": ["Local fields, which are strong in a molecule or a molecular ion, would lower the index most along its bonds, and can halve the birefringence, though they hardly changed a carbonate's.", "The remaining notes are on the crystal's structure and ground state.", "The gap in r²SCAN+rVV10 is typically 20 to 30% too narrow, by our tests."], "structure": {"cell": {"a": 18.798, "b": 6.75, "c": 12.199, "beta": 110.74}, "sites": [["Cd", "8f", 0.0417, 0.1477, 0.3988], ["Cd", "8f", 0.1083, 0.4881, 0.7151], ["C", "8f", 0.221, 0.0668, 0.5571], ["C", "8f", 0.2285, 0.1617, 0.7252], ["O", "8f", 0.0186, 0.1703, 0.9555], ["O", "8f", 0.0213, 0.4966, 0.3862], ["O", "8f", 0.0738, 0.1914, 0.2386], ["O", "8f", 0.1032, 0.2519, 0.853], ["O", "8f", 0.1292, 0.381, 0.0488], ["N", "8f", 0.1545, 0.1488, 0.5453], ["N", "8f", 0.1593, 0.2102, 0.6545], ["N", "8f", 0.2304, 0.427, 0.3313], ["H", "8f", 0.1086, 0.0919, 0.231], ["H", "8f", 0.2339, 0.002, 0.4854], ["H", "8f", 0.25, 0.1927, 0.8179], ["S", "8f", 0.0696, 0.3261, 0.9378]], "relaxed_in": "r²SCAN+rVV10", "starting_structure": "a measured one from the Crystallography Open Database"}, "values": {"refractive_index_at_long_wavelengths": 1.72, "electronic_permittivity": 2.94, "refractive_index_at_589_nm": 1.74, "refractive_index_at_589_nm_by_polarisation": {"along b": 1.67, "at 35° from a": 1.75, "at 55° from c": 1.79}, "birefringence_at_long_wavelengths": 0.107, "birefringence_at_589_nm": 0.114, "abbe_number": 50, "onset_of_direct_absorption_at_1_per_μm_eV": 5.95, "onset_above_band_gap_eV": 0.55, "onset_of_direct_absorption_at_10_per_μm_eV": 6.66, "direct_absorption_at_589_nm_per_μm": 0, "efficiency_of_an_ideal_solar_cell_0.5_μm_thick_by_direct_absorption_percent": 0.0}, "ground_state": {"method": "r²SCAN+rVV10", "program": "dft", "energy_above_hull_meV_per_atom": 175, "magnetic_order": "none"}, "notes_on_the_results": {"notes": ["Every transition is moved up by 1.05 eV, which makes the least direct gap 5.40 eV, as in HSE06. That is also its band gap.", "The transition across r²SCAN+rVV10's least direct gap, at Γ, is forbidden or nearly so: its Kane energy 2|p|²/m is under 0.01 eV. The first transition at that point whose mean Kane energy is 1 eV or more lies 1.37 eV higher.", "Direct absorption that is under 1 per μm, but can still matter in a thick piece, begins at the least direct gap of 5.40 eV.", "Some polarisation reaches 1 per μm at 5.73 eV, and at 6.17 eV all of them do, a spread of 0.43 eV. The first polarisation lies at 22° from a and the last along b, 90° apart.", "Up to 12 eV, the mean ε₂, smoothed by 0.1 eV, has peaks of 2.3 at 6.9 eV, 3.3 at 7.9 eV and 2.6 at 11.1 eV.", "The onsets share the error of HSE06's gap. In our tests on crystals other than halides to which it gave 4 to 6 eV, HSE06 missed 14 measured band gaps by 0.4 eV on average, nearly always too narrow, and 28 edges of absorption by as much, either way."]}, "run_times": {"this_property": ["HSE06 single point with band energies (64 atoms, 9 k-points, bands at 5 k-points): 48 s on 16 vCPUs (AMD EPYC).", "r²SCAN+rVV10 single point with independent-particle optics (64 atoms, 30 k-points, 371 bands, k·p interpolation between the k-points): 72 s on 16 vCPUs (AMD EPYC).", "r²SCAN+rVV10 single point with independent-particle optics (64 atoms, 30 k-points, 1 k-point for the optics, 101 empty bands): 40 s on 16 vCPUs (AMD EPYC).", "Together these used 43 vCPU-minutes."]}}